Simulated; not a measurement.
{"title": "Y dissolved in Pd₂Si", "series": ["Guests in Pd₂Si, on the Pd site", "Guests in Pd₂Si, on the Si site", "Y in silicides, on a metal's site", "Y in silicides, on a non-metal's site"], "method": "Plane-wave PAW DFT in our DFT code, in a neutral periodic cell of the ideal crystal, of fixed size, at 0 K, with no zero-point energy or spin–orbit coupling. The learned potential PET-OMat-S 1.0 proposed starting structures, and gives none of the values. r²SCAN relaxed them with quicker settings: a 2×2×2 k-mesh, a smearing of 0.2 eV, coarser grids, larger cores for a host's late metals, and plane waves that fade out around 390 eV. r²SCAN's energies are single points at those structures, on a 6×6×5 mesh (interpolated from a coarser one) with that cutoff at 390 eV and a search for lower electronic and magnetic states, and are extrapolated from a smearing of 0.1 eV to none. PBEsol, RPBE and optB86b-vdW gave single points on the coarse mesh, with spin only where r²SCAN has moments and with those structures stretched to each one's own lattice, and take r²SCAN's correction for the mesh.", "definitions": "A solution energy is that of putting one guest atom in the crystal, and is positive where that costs energy. The guest comes from hexagonal close-packed Y. A removed host atom goes to a reservoir at either of two limits. Each is where the host meets that pure element (face-centred cubic Pd; diamond-cubic Si) or, if that comes first, where the other element's vacancies cost nothing. Each method has its own limits, which are named as in r²SCAN. These are outer bounds, which ignore antisites, the host's other compounds and any that the guest would form. A relaxation volume is by how much the defect would swell the crystal at a fixed shape (which the bulk modulus also assumes), from the cell's pressure. The strain energy is roughly what that swelling would take off the solution energy, and hasn't been taken off. A route's highest saddle includes the making of any vacancy, and so is its activation energy in equilibrium, along its easiest direction. Routes and sites that aren't listed aren't compared, and may be lower.", "known_errors": "These solution energies haven't been checked against measurements. In compounds, activation energies were on average 51% off the measured ones, and 9 of 10 were too high. That misses our mark for the values. In tests, a final mesh 1.6 times as dense moved 9 solution energies by 0.03 eV on average (0.9% of their size, and 0.06 eV at most). Cells of twice the size moved 15 solution energies by 0.05 eV on average (1.4% of their size, and 0.19 eV at most). VASP in our DFT code's place moved 9 solution energies by 0.01 eV on average (0.3% of their size, and 0.03 eV at most).", "host": {"name": "Pd₂Si", "structure": "Fe₂P type", "space_group": "P-62m (189)", "r²SCAN lattice constants, Å": [6.468, 6.468, 3.505], "r²SCAN bulk modulus, GPa": 194, "supercell": "108 sites, at least 11.2 Å from their images", "formation energy, eV per atom": {"r²SCAN": -0.69, "PBEsol": -0.76, "RPBE": -0.66, "optB86b-vdW": -0.67}, "r²SCAN mean Bader charges, e": {"Pd": -0.39, "Si": 0.78}, "r²SCAN chemical potentials, in eV from the pure elements'": {"Pd-rich": {"Pd": 0.0, "Si": -2.08}, "Si-rich": {"Pd": -1.04, "Si": 0.0}}}, "sites": {"on the Pd site": {"solution energy, eV": {"against pure Pd": {"r²SCAN": -0.56, "PBEsol": -0.49, "RPBE": -0.58, "optB86b-vdW": -0.64}, "Pd-rich": {"r²SCAN": -0.56, "PBEsol": -0.49, "RPBE": -0.58, "optB86b-vdW": -0.64}, "Si-rich": {"r²SCAN": -1.6, "PBEsol": -1.64, "RPBE": -1.58, "optB86b-vdW": -1.65}}, "agreement": "r²SCAN, PBEsol, RPBE and optB86b-vdW put its value against pure Pd from -0.64 to -0.49 eV, a spread of 27% of r²SCAN's value.", "in r²SCAN": {"guest's nearest atoms' distances, Å": {"Pd": [2.81, 2.81, 2.99, 2.99, 2.99, 2.99, 3.14, 3.18, 3.26, 3.31, 3.48, 3.48], "Si": [2.92, 2.92, 2.92, 2.92, 2.93, 3.58]}, "guest's Bader charge, e": 1.74, "guest's Bader volume, Å³": 13.1, "guest's moment, μB": 0.0, "relaxation volume, Å³": 11.8, "those distances in the perfect crystal, Å": {"Si": [2.55, 2.65, 2.65, 2.65, 2.65], "Pd": [2.82, 2.82, 2.85, 2.85, 2.85, 2.85]}, "guest's distance from the site, Å": 0.2, "largest move of a host atom, Å": 0.37, "strain energy of the fixed cell, eV": 0.06, "atoms around the guest (x y z from it, Å)": "Pd 2.04 0.01 -1.94; Pd 2.04 0.01 1.94; Si 0.51 -1.96 2.10; Si 0.51 -1.96 -2.11; Si 0.52 1.98 2.08; Si 0.52 1.98 -2.08; Si -2.93 0.02 0.00; Pd -1.94 -1.46 1.74; Pd -1.94 -1.46 -1.74; Pd -1.93 1.49 1.74; Pd -1.93 1.49 -1.74; Pd 2.30 2.14 0.00; Pd 2.36 -2.14 0.00; Pd -0.59 -3.21 0.00; Pd -0.61 3.25 0.00; Pd -0.26 0.02 3.47; Pd -0.26 0.02 -3.47", "each Wyckoff site's energy over the lowest, with the quicker settings, eV": [["3f", 0.87], ["3g", 0.0]]}}, "on the Si site": {"solution energy, eV": {"against pure Si": {"r²SCAN": 0.06, "PBEsol": 0.61, "RPBE": 0.05, "optB86b-vdW": 0.17}, "Pd-rich": {"r²SCAN": -2.02, "PBEsol": -1.68, "RPBE": -1.93, "optB86b-vdW": -1.85}, "Si-rich": {"r²SCAN": 0.06, "PBEsol": 0.61, "RPBE": 0.05, "optB86b-vdW": 0.17}}, "agreement": "r²SCAN, PBEsol, RPBE and optB86b-vdW put its value against pure Si from 0.05 to 0.61 eV, a spread of 933% of r²SCAN's value.", "in r²SCAN": {"guest's nearest atoms' distances, Å": {"Pd": [2.71, 2.71, 2.71, 2.76, 2.76, 2.76, 3.22, 3.22, 3.23], "Si": [3.22]}, "guest's Bader charge, e": 1.73, "guest's Bader volume, Å³": 13.7, "guest's moment, μB": 0.0, "relaxation volume, Å³": 18.2, "those distances in the perfect crystal, Å": {"Pd": [2.41, 2.41, 2.41, 2.65, 2.65, 2.65, 2.65, 2.65, 2.65]}, "guest's distance from the site, Å": 0.79, "largest move of a host atom, Å": 0.65, "strain energy of the fixed cell, eV": 0.13, "atoms around the guest (x y z from it, Å)": "Pd 1.64 -1.99 -0.84; Pd 0.91 2.42 -0.83; Pd -2.55 -0.42 -0.84; Pd -1.86 1.80 0.96; Pd -0.62 -2.51 0.95; Pd 2.49 0.72 0.96; Pd -1.25 1.53 -2.54; Pd -0.70 -1.85 -2.54; Si 0.00 0.01 3.22; Pd 1.96 0.32 -2.54", "each Wyckoff site's energy over the lowest, with the quicker settings, eV": [["2c", 0.0], ["1b", 1.36]]}}}, "compared": {"Pd-rich": {"lowest of these sites": {"r²SCAN": "Si site", "PBEsol": "Si site", "RPBE": "Si site", "optB86b-vdW": "Si site"}, "each route's highest saddle over the guest on its lowest site, eV": {"by Pd vacancies": {"r²SCAN": 3.93, "PBEsol": 4.1, "RPBE": 3.65, "optB86b-vdW": 3.87}}}, "Si-rich": {"lowest of these sites": {"r²SCAN": "Pd site", "PBEsol": "Pd site", "RPBE": "Pd site", "optB86b-vdW": "Pd site"}, "each route's highest saddle over the guest on its lowest site, eV": {"by Pd vacancies": {"r²SCAN": 1.43, "PBEsol": 1.76, "RPBE": 1.31, "optB86b-vdW": 1.65}}}}, "run_times": ["r²SCAN relaxation of the perfect supercell, in our DFT code (108 atoms): 83 s on 16 vCPUs (AMD EPYC).", "r²SCAN single points at the full cutoff, on the fine mesh with a search for lower electronic states, and on the coarse mesh, in our DFT code, 3 runs (108 atoms): 28 s each on one H100.", "single points in PBEsol, RPBE, optB86b-vdW, in our DFT code, 3 runs (108 atoms): 11 to 16 s each on one H100.", "relaxations of a reference crystal or molecule in each functional, in our DFT code, 8 runs (1 to 9 atoms): 5 to 43 s each on 8 vCPUs (AMD EPYC, Intel Xeon).", "a search for single sites' forms with the learned potential PET-OMat-S 1.0, which only proposes structures, 2 runs (108 atoms): 236 to 238 s each on 4 vCPUs (AMD EPYC).", "r²SCAN relaxations of one site, in our DFT code, 2 runs (108 atoms): 611 to 1,019 s each on 8 vCPUs (AMD EPYC 9755)."]}